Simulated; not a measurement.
{"fragment": "Mo(C2H5)F4", "formula": "MoC2H5F4", "face": "Mo(110)", "about": "Part of a network of reactions for the thermal atomic layer deposition of Mo on itself. The slab was cut from the crystal at rev-vdW-DF2's lattice (a = 3.149 Å), and is 6.7 Å thick, with its lowest 50% of atoms held. In rev-vdW-DF2's tests of this slab with Cl, CO and an adatom, a finer k-mesh than the energies' moved an energy of adsorption by up to 0.03 eV (1.5%), a wider cell (where the site was the same) by 0.02 eV (0.8%), and more held layers by 0.02 eV (0.9%), where the percentages are of those energies' mean size. ", "method": "Plane-wave PAW DFT. rev-vdW-DF2 made the structures and vibrations, from starts that learned potentials proposed, and r²SCAN+rVV10, optB88-vdW and RPBE are single points on those structures. optB88-vdW is close kin to rev-vdW-DF2, so their agreement shows little, and RPBE has no dispersion, so it binds large fragments too weakly. A star marks what is adsorbed. Each fragment is alone in its cell on a clean face, where a film that grows is crowded and rough. Energies are electronic, with no zero-point energy unless they say so. The slab is Mo64, with its lowest 32 atoms held, in a cell of 1.12 nm² by 25 Å, with a dipole correction. Its k-mesh is 2×2 shifted for structures and 3×3 for energies, which are extrapolated from a Gaussian smearing of 0.2 eV. Each energy had a search for lower electronic states. rev-vdW-DF2's also tested for a magnet, and the other methods have spin only where it found one. Free molecules and solids were relaxed in rev-vdW-DF2 too, in cells and meshes of their own, and each method has one cutoff for them and the slab. Atoms count as bonded within 1.22 times the sum of their covalent radii plus 0.1 Å, and hollows of different stacking aren't told apart. Wavenumbers are with the slab held still, so by the reduced mass the stretch of a bond to one of its atoms is too low, by up to about half where that atom is much the lighter.", "search": "The learned potential PET-MAD relaxed 112 starts, which were made by docking it at random sites. It then tried 96 changes to the lowest. Another learned potential relaxed 144 more starts. DFT relaxed 5 of the proposed structures.", "known_errors": ["Against 9 binding energies of H, O and small molecules on Ru, Rh and Ir, derived from measurements, the mean absolute error was 0.33 eV (29% of the mean size) in rev-vdW-DF2, 0.49 (43%) in r²SCAN+rVV10, 0.33 (29%) in optB88-vdW and 0.29 (25%) in RPBE. In rev-vdW-DF2, all of them were too strong. RPBE's error is mostly that of NH₃ and two alkanes, which it binds too weakly or not at all. In rev-vdW-DF2, 7 differences between them of over 0.2 eV (0.61 on average) were 25% off, and 100% had the right sign. So rev-vdW-DF2 missed our pass mark (0.2 eV and 25%, with differences under 50% off and 85% right in sign). Trends between faces are barely tested. No measured case had a halogen, a precursor or a large ligand, or was on Mo or a compound.", "In all 26 whole reactions that were checked against tabulated enthalpies (of metal halides, carbonyls and RuO₄), all four methods put the way from the gaseous precursor to the film too far uphill, by a mean 1.6 to 1.9 eV a molecule (47% to 57% of the mean size). Their spread doesn't show this error, and how it's shared among the steps is unknown.", "A random 75 early fragments were searched again, about three times as hard and from another seed. In rev-vdW-DF2 that found a state over 0.1 eV lower (3% of a mean formation energy) in 6 of them, by at most 0.8 eV. The larger ones among them had had about 50 to 65 starts on PET-MAD, where later ones have 112."], "first_starts_that_became_something_else_on_PET-MAD": {"Mo(C2H5)F3* + F*": 54, "Mo(C2H5)F2* + 2 F*": 13, "Mo(CH3C)F3* + F* + 2 H*": 1}, "formation_energy_eV": {"reaction": "Mo(solid) + 2 CH4(g) + 4 HF(g) → Mo(C2H5)F4* + 3.5 H2(g)", "rev-vdW-DF2": -2.81, "r²SCAN+rVV10": -3.28, "optB88-vdW": -3.17, "RPBE": -0.77, "range": "2.51 eV, 100% of their mean size (0.47 eV without RPBE)", "signs": "agree"}, "in_rev-vdW-DF2": {"bonded": "Mo to 4 Mo; C to 2 Mo; H to 1 Mo; F to 1 Mo (×3)", "bonds_to_the_slab_Å": {"Mo1–Mo(s)": [2.51, 2.7, 2.91, 2.98], "C2–Mo(s)": [2.31, 2.5], "H3–Mo(s)": [2.01], "F9–Mo(s)": [2.14], "F11–Mo(s)": [2.14], "F12–Mo(s)": [2.1]}, "own_bonds_Å": {"Mo1–C2": 2.53, "C2–H3": 1.16, "Mo1–H4": 2.1, "C2–C5": 1.53, "Mo1–F9": 2.04, "Mo1–F10": 1.94, "Mo1–F11": 2.06, "Mo1–F12": 2.09}, "bader_charge_e": -1.56, "bader_charges_e": {"Mo1": 1.51, "C2": -0.42, "C5": 0.02, "F9": -0.67, "F10": -0.64, "F11": -0.68, "F12": -0.68}, "work_function_eV": {"clean": 4.84, "with_it": 5.33}, "d_band_centre_of_the_bonded_atoms_when_clean_eV": -0.21, "largest_move_of_a_slab_atom_Å": 0.14, "wavenumbers_cm-1": "70 88 106 118 126 144 164 166 190 200 223 276 293 309 315 327 367 422 437 451 560 645 916 958 982 1131 1198 1319 1380 1444 1454 2326 2664 2731 2936 3005", "poses_and_their_eV_above_it_on_the_structures_mesh": [["Mo to 4 Mo; C to 2 Mo; H to 1 Mo; F to 1 Mo (×3)", 0.0], ["Mo to 4 Mo; F to 2 Mo; F to 1 Mo (×3)", 0.06], ["Mo to 4 Mo; C to 1 Mo; H to 1 Mo; F to 1 Mo (×3)", 0.15]], "structure_Å": "Mo1 0.00 0.00 2.07; C2 -2.01 -1.53 2.03; H3 -3.12 -1.17 2.02; H4 -1.78 -0.79 2.85; C5 -1.99 -2.89 2.73; H6 -0.97 -3.18 3.01; H7 -2.61 -2.89 3.65; H8 -2.41 -3.75 2.13; F9 1.41 1.48 2.19; F10 -0.08 -0.25 4.00; F11 -1.55 1.34 2.24; F12 1.74 -1.14 2.22; Mo(s) -1.61 1.40 0.10; Mo(s) -0.82 -1.28 0.08; Mo(s) 1.11 1.44 0.08; Mo(s) 1.92 -1.18 0.13; Mo(s) -3.50 -1.16 0.05"}, "doubts": ["Some of these results are doubtful; see the notes after them."], "notes_on_the_results": {"doubts": ["In DFT 1 of its 5 starts didn't stay whole, and the lowest of those became Mo(C2H5)F3* + F*, so this minimum may be a high and short-lived one, whose energy is no guide to how strongly the face binds it."]}, "run_times": ["a search for a fragment's poses with the learned potential PET-MAD (76 atoms): 1,087 s on 16 vCPUs (Intel Xeon).", "relaxations with a learned potential, and not DFT (76 atoms): 11 s on one shared H100.", "rev-vdW-DF2 relaxation of a slab, 6 runs (64 to 76 atoms): 29 to 1,445 s each on 16 vCPUs (AMD EPYC, Intel Xeon).", "rev-vdW-DF2 single point on a slab, with a search for lower electronic states, 4 runs (64 to 76 atoms): 20 to 526 s each on 16 vCPUs (AMD EPYC).", "r²SCAN+rVV10 single point on a slab, with a search for lower electronic states, 2 runs (64 to 76 atoms): 166 to 169 s each on 16 vCPUs (AMD EPYC).", "optB88-vdW single point on a slab, with a search for lower electronic states, 2 runs (64 to 76 atoms): 41 to 78 s each on 16 vCPUs (AMD EPYC).", "RPBE single point on a slab, with a search for lower electronic states, 2 runs (64 to 76 atoms): 45 to 51 s each on 16 vCPUs (AMD EPYC).", "rev-vdW-DF2 force constants of an adsorbate by finite differences in the DFT code, 2 runs (76 atoms): 599 to 687 s each on 16 vCPUs (AMD EPYC, Intel Xeon)."]}